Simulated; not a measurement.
{"formula": "Ba2Eu2Cu2Ti2O11", "space_group": "P4/mmm", "property": "magnetic ground state among collinear orders", "method": {"name": "r²SCAN+U (U = 3 eV on Cu and 1.4 eV on Ti)", "program": "dft", "known_error": "It can choose the wrong order, or give one to a crystal that really has none, and on three antiferromagnets of divalent Cu in our tests, r²SCAN with a U made the strongest coupling 1.3 to 1.9 times the measured one. Its competing phases and elements may have used one too. Put on one zero, their energies agreed within 0.13 meV per atom in nine of ten, but about one magnetic run in fifty ended in another state."}, "notes": ["The moments are spins alone, and a site's is that within a sphere whose radius is about 0.4 of its atom's shortest bond.", "A label such as Eu1 counts that element's sites, in the structure's order.", "r²SCAN can make the volume of a compound of divalent Eu 5% too small. It also binds trivalent Eu too weakly, by about 0.6 eV for each Eu atom beyond its usual error, in our test against measurement."], "caution": "Some of these results are doubtful; see the notes after them.", "structure": {"cell": {"a": 3.901, "c": 15.701}, "sites": [["Ba", "2g", 0, 0, 0.2658], ["Eu", "1a", 0, 0, 0], ["Eu", "1b", 0, 0, 0.5], ["Cu", "2h", 0.5, 0.5, 0.3929], ["Ti", "2h", 0.5, 0.5, 0.1254], ["O", "1c", 0.5, 0.5, 0], ["O", "2h", 0.5, 0.5, 0.2444], ["O", "4i", 0, 0.5, 0.1139], ["O", "4i", 0, 0.5, 0.4063]], "relaxed_in": "r²SCAN+U (U = 3 eV on Cu and 1.4 eV on Ti)", "starting_structure": "a calculated one from the Materials Project"}, "values": {"magnetic_order": "antiferromagnetic", "kind_of_order_is_decided_in_this_method": true, "net_moment_μB_per_formula_unit": 0.0, "site_moments_μB": {"Eu1": [6.2, -6.2], "Eu2": [6.02, -6.02], "Cu": [0.58, -0.58]}, "list_of_orders": [{"order": "the ground state's order (spins opposed in all of the Cu–Cu pairs at 3.45 Å, all at 3.90 Å, half of the Cu–Eu2 pairs at 3.25 Å and half of the Cu–Eu1 pairs at 6.71 Å)", "energy_meV_per_magnetic_atom": -36}, {"order": "spins opposed in none of the Cu–Cu pairs at 3.45 Å, all at 3.90 Å, half of the Cu–Eu2 pairs at 3.25 Å and half of the Cu–Eu1 pairs at 6.71 Å", "energy_meV_per_magnetic_atom": -35}, {"order": "spins opposed in all of the Cu–Cu pairs at 3.45 Å, half at 3.90 Å, half of the Cu–Eu2 pairs at 3.25 Å and half of the Cu–Eu1 pairs at 6.71 Å", "energy_meV_per_magnetic_atom": -9.2}, {"order": "Cu opposed to Eu (spins opposed in none of the Cu–Cu pairs at 3.45 Å, none at 3.90 Å, all of the Cu–Eu2 pairs at 3.25 Å and all of the Cu–Eu1 pairs at 6.71 Å)", "energy_meV_per_magnetic_atom": 0}]}, "ground_state": {"method": "r²SCAN+U", "program": "dft", "energy_above_hull_meV_per_atom": 8}, "notes_on_the_results": {"notes": ["By their coarse meshes of k-points, the list's energies can be several meV off.", "Its Eu has a moment of about 6 μB, which marks it as trivalent, or nearly so. The real trivalent ion has no moment in its ground state, since its orbital moment, which is left out here, cancels its spin. r²SCAN+U also puts its one empty majority-spin 4f level at or just above the Fermi level, which closes any real gap or makes it far too narrow.", "Cu spins are opposed in all of the Cu–Cu pairs at 3.36 Å and in all at 3.90 Å. Eu spins are opposed in all of the Eu1–Eu1 pairs at 3.90 Å and in all of the Eu2–Eu2 pairs at 3.90 Å. The pairs of Cu spins that O bridges at over 140° are Cu–O–Cu at 3.90 Å (168°), all opposed.", "This is the lowest state found from 14 collinear starts. The list's distances and energies, per Eu or Cu atom, are from rougher runs with fewer k-points, on the structure relaxed from parallel spins. With the two compared states relaxed and with the full k-points, this state lies 44 meV per Eu or Cu atom below the state that parallel spins led to. Some spins of a parallel start turned over by themselves, so there is no relaxed parallel state to compare with. One of the rougher runs did end with its spins parallel, at +5.9 on the list's scale. The list leaves out further states, from 0.0 up.", "The electrons with a U may settle in several states, and this is the lowest that a search found in this cell.", "r²SCAN puts europium's filled 4f states too high, which often closes a gap. In that functional the crystal's electrons nearly fill whole bands, so the real one may well be a semiconductor."]}}